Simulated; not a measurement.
{"material": "ZrO2 with Y on 6.25% of the cation sites, Gd on 6.25% of the cation sites and compensating vacancies on 3.12% of the O sites, stress-free", "series": ["ZrO2 with 2 X on cation sites, 2 Gd on cation sites and 2 anion vacancies, in a cell of 32 formula units, stress-free: the element X changes", "Fluorite oxides with 2 Y on cation sites, 2 Gd on cation sites and 2 anion vacancies, in a cell of 32 formula units, stress-free: the host changes", "ZrO2 with n Y on cation sites, n Gd on cation sites and n anion vacancies, in a cell of 32 formula units, stress-free: the number n changes", "ZrO2 with 2 Y on cation sites, 2 X on cation sites and 2 anion vacancies, in a cell of 32 formula units, stress-free: the element X changes"], "method": "Plane-wave PAW DFT in our DFT code, with static nuclei, in a neutral periodic cell of 32 formula units, Zr28Y2Gd2O62. Structures were searched with the learned potential PET-MAD, which also proposed the steps, and relaxed on r²SCAN+rVV10's forces at the k-point (¼, ¼, ¼). Values in r²SCAN, PBEsol and LDA are each relaxed again in that functional, on its own lattice, and HSE06's are single points on the r²SCAN+rVV10 structures. Energies, gaps and charges are taken on four k-points that include Γ, after a search for lower electronic states, which also tries spin in the main method, and in the others if the gap is narrow. A gap is between the last filled and the first empty level there, a defect's included. The smooth cutoff is centred at 570 eV, or 510 eV in HSE06. The cell's edges are free and its angles held. The polar phase's long axis is a, its polar and spacer layers alternate along b, and its polar axis is c. Space groups are those of the pure oxides. The starting state was tested for a plateau by relaxing its atoms further, towards 0.001 eV/Å, and then its cell if they moved, and any fall of over 0.5 meV per formula unit was kept. The reversed states and any minimum on a route weren't tested so. The cations are in one fixed quasi-random arrangement. The 4f shell of Gd is held in the core. Coordinations are Hoppe's effective ones, with their weighted bond lengths. The dopants' and vacancies' sites aren't searched again in the reversed state, so it can differ in energy. Uniform reversal is a climbing elastic band on which the rows of anions along c are held in step, as is the ions' net shift along a and b. The atoms are otherwise free. A barrier is its top over the starting state. That top wasn't tested for a second unstable direction, so a lower way may lie beside it. The polarisation is half the charge that a reversal moves along c, by Berry phases. Those phases, and the images' and the reversed state's energies, are at (¼, ¼, ¼). The steepest slope is the field along c at which the band's own path would run downhill throughout. Nothing is relaxed in a field, so it only estimates the intrinsic coercive field. Real films switch by nuclei and moving walls, at lower fields.", "known_errors": ["The checks against measurements give mean differences, for r²SCAN+rVV10 unless another method is named. Our marks were set beforehand. A value's is in brackets, and changes between compositions or stresses have to be within 50% of their size, with 80% going the right way.", "The polarisation by the tetragonal route, against spontaneous ones inferred from Y-doped HfO2 films: 12% off on 3 values (mark 20%). This met our marks.", "That polarisation, against √3 times the remanent one of (111) HfO2 films with Ce, Y or Zr: 2.1 times as large on 5 values (mark 20%); the changes are 46% off; 2 of 2 go the right way. This missed our marks. A remanent value counts only the part of a film that is polar and switches.", "The steepest slope of a uniform reversal's energy against its polarisation, on the route where it's least, against the coercive fields along c of (111) HfO2 films with Ce, Y or Zr: 7.7 times as large on 5 values (mark 50%). This missed our marks. Films switch by nuclei and moving walls.", "Barriers have no measured values. Other dopants weren't checked, nor the effects of vacancies or strain.", "VASP's r²SCAN+rVV10 differs by 4% on 22 barriers (of 74 meV per formula unit on average).", "In undoped crystals, on 24 barriers (of 106 meV per formula unit on average), the differences from the RPA are 5% for r²SCAN+rVV10, 7% for r²SCAN, 5% for PBEsol, 9% for LDA and 12% for HSE06.", "The free path is searched twice, the second time harder, and the lower sound one is kept. ", "Our DFT code warns that the Berry phases' mesh is coarse, but 2×2×4 k-points changed 15 polarisations by 0.3% at most.", "Another quasi-random arrangement of the dopants changed 48 uniform barriers by 11% on average, and 37 meV per formula unit at most."], "doubts": ["Some of these results are doubtful; see the notes after them."], "starting_state": {"r²SCAN+rVV10": {"a_b_c_A": [5.288, 5.106, 5.16], "volume_per_cation_site_A3": 34.83, "by_element": {"Y": {"coordination": 6.8, "bond_A": 2.294, "bader_charge_e": 2.25}, "Zr": {"coordination": 6.5, "bond_A": 2.137, "bader_charge_e": 2.68}, "Gd": {"coordination": 6.9, "bond_A": 2.333, "bader_charge_e": 2.22}, "O": {"coordination": 3.3, "bond_A": 2.15, "bader_charge_e": -1.35}}, "mean_anion_shifts_from_fluorite_A": {"tetragonal_along_a": 0.312, "polar_along_c": 0.239, "antipolar_along_c": 0.231}}, "gap_eV": {"r²SCAN+rVV10": 3.89, "HSE06": 4.99}}, "uniform_reversal": {"by the tetragonal structure": {"motion": "The threefold oxygens go back through their fluorite sites, and the same layers end polar.", "no_band_to_a_reversed_state": "In r²SCAN+rVV10 the reversed state relaxed to a structure nearer to the tetragonal phase. It ended 0.21 Å rms from the pure tetragonal phase, with 0 atoms over 0.7 Å from its sites, and 12% of the way to the monoclinic phase.", "barrier_to_the_tetragonal_phase_meV_per_formula_unit": {"r²SCAN+rVV10": 4.7, "HSE06": 6.5}, "r²SCAN+rVV10": {"tetragonal_minimum": "yes", "anions'_mean_travel_against_the_cations_A": 0.217, "effective_charge_of_an_anion_over_that_travel_e": -1.99, "images": {"charge_switched_uC_per_cm2": [0.0, 5.0, 10.6, 16.8, 24.1, 31.9, 38.6], "energy_meV_per_formula_unit": [0.0, 2.3, 4.6, 1.0, -11.0, -25.9, -32.2], "largest_force_left_eV_per_A": 0.08}}, "top": {"r²SCAN+rVV10": {"a_b_c_A": [5.255, 5.119, 5.158], "volume_per_cation_site_A3": 34.69, "by_element": {"Y": {"coordination": 6.9, "bond_A": 2.295, "bader_charge_e": 2.26}, "Zr": {"coordination": 6.4, "bond_A": 2.136, "bader_charge_e": 2.68}, "Gd": {"coordination": 7.3, "bond_A": 2.344, "bader_charge_e": 2.22}, "O": {"coordination": 3.3, "bond_A": 2.151, "bader_charge_e": -1.36}}, "mean_anion_shifts_from_fluorite_A": {"tetragonal_along_a": 0.273, "polar_along_c": 0.172, "antipolar_along_c": 0.15}}, "gap_eV": {"r²SCAN+rVV10": 4.08, "HSE06": 5.18}}}, "with the layers changing roles": {"motion": "The spacer layers turn polar as the polar ones turn into spacers. Halfway is the Pbcn structure, or the tetragonal one where the antipolar shift vanishes.", "no_band_to_a_reversed_state": "In r²SCAN+rVV10 the reversed state relaxed to a structure nearer to the tetragonal phase. It ended 0.21 Å rms from the pure tetragonal phase, with 0 atoms over 0.7 Å from its sites, and 12% of the way to the monoclinic phase."}, "across the cation planes": {"motion": "The threefold oxygens go on through a plane of cations, by the Pbcm structure. That moves charge the opposite way to the other two routes.", "no_band_to_a_reversed_state": "In r²SCAN+rVV10 the reversed state relaxed to a structure nearer to the tetragonal phase. It ended 0.20 Å rms from the pure tetragonal phase, with 0 atoms over 0.7 Å from its sites, and 13% of the way to the polar phase."}}, "notes_on_the_results": {"doubts": ["Of two searches for the stress-free polar phase, before any neutral vacancy was added, the less distorted cell was kept, which lay 16% of the way to another phase or variant. The other, at 28%, was 18 meV per formula unit lower in r²SCAN+rVV10."]}, "run_times": ["tighter r²SCAN+rVV10 relaxations of the phases in our DFT code, 12 runs (94 atoms): 41 to 177 s each on 8 vCPUs (AMD EPYC, Intel Xeon).", "one route's r²SCAN+rVV10 relaxations and elastic bands in our DFT code, with starts and steps from PET-MAD, 3 runs (94 atoms): 262 to 1,928 s each on 8 vCPUs (Intel Xeon).", "r²SCAN+rVV10 single points in our DFT code, with a search for lower electronic states and Bader charges (94 atoms): 1,669 s on 8 vCPUs (Intel Xeon).", "the phases, bands and saddle relaxed again in r²SCAN, in our DFT code, with steps from PET-MAD (94 atoms): 694 s on 8 vCPUs (Intel Xeon).", "tighter r²SCAN relaxations of the phases in our DFT code (94 atoms): 202 s on 8 vCPUs (Intel Xeon).", "r²SCAN single points in our DFT code, with a search for lower electronic states (94 atoms): 537 s on 8 vCPUs (Intel Xeon).", "the phases, bands and saddle relaxed again in PBEsol, in our DFT code, with steps from PET-MAD (94 atoms): 207 s on 8 vCPUs (AMD EPYC).", "tighter PBEsol relaxations of the phases in our DFT code (94 atoms): 133 s on 8 vCPUs (AMD EPYC).", "PBEsol single points in our DFT code, with a search for lower electronic states (94 atoms): 229 s on 8 vCPUs (Intel Xeon).", "the phases, bands and saddle relaxed again in LDA, in our DFT code, with steps from PET-MAD (94 atoms): 247 s on 8 vCPUs (Intel Xeon).", "tighter LDA relaxations of the phases in our DFT code (94 atoms): 138 s on 8 vCPUs (AMD EPYC).", "LDA single points in our DFT code, with a search for lower electronic states (94 atoms): 172 s on 8 vCPUs (Intel Xeon).", "HSE06 single points in our DFT code, with a search for lower electronic states (94 atoms): 1,555 s on 16 vCPUs (Intel Xeon).", "r²SCAN+rVV10 single points in our DFT code, with a search for lower electronic states and Berry phases (94 atoms): 631 s on 8 vCPUs (Intel Xeon).", "r²SCAN+rVV10 single points in our DFT code, with a search for lower electronic states, 2 runs (94 atoms): 114 to 193 s each on 8 vCPUs (AMD EPYC)."]}